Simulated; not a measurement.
{"formula": "DyCoSi", "space_group": "Pnma", "property": "plasma frequency and Fermi velocity", "method": {"name": "r²SCAN", "program": "Our DFT code and BoltzTraP2 26.3.1", "known_error": "In our tests on 28 metals, its plasma frequencies missed the measured ones by 13% in the median and were mostly too high, most of all in the magnets Fe and FeSn, at 1.7 and 2.6 times the measured."}, "notes": ["BoltzTraP2 interpolated the bands from 793 irreducible k-points. The sums over the Fermi surface are at 300 K, without spin–orbit coupling. The plasma frequency is Drude's, unscreened. All electrons are taken to have one mean free path λ, which isn't calculated. Correlations that make electrons heavier are left out.", "These are the figures of the magnetic order that is given, and can change much with that order.", "The remaining notes are on the crystal's structure and ground state.", "A real form can lie above another if it is made at high pressure or temperature. DFT can also misrank two forms, as r²SCAN puts rutile above anatase, and hcp Co above bcc.", "Dy is calculated as trivalent, with its 4f electrons held in the core, so their moment and levels are left out. Its PAW file is pslibrary's, regenerated with an added f projector that was set by agreement with VASP.", "r²SCAN puts the magnetic metals Cr, Fe and Co too low in energy beside many of their compounds, so one that has been made can seem unstable, most of all where that element is among its competing phases.", "r²SCAN can give a metal moments that are too large, or that the real one lacks, and can choose the wrong order."], "caution": "The crystal's structure or ground state is in some doubt; see the notes after the results.", "values": {"plasma_frequency_eV": 2.18, "rms_fermi_velocity_1e5_m_per_s": 2.1, "resistivity_times_mean_free_path_1e-16_ohm_m2": 23.7, "lowest_plasma_frequency_eV": 2.06, "highest_plasma_frequency_eV": 2.26, "resistivity_times_mean_free_path_along_best_axis_1e-16_ohm_m2": 22.6, "resistivity_times_mean_free_path_along_worst_axis_1e-16_ohm_m2": 25.7}, "structure": {"cell": {"a": 6.932, "b": 4.217, "c": 6.779}, "sites": [["Dy", "4c", 0.0233, 0.25, 0.1888], ["Co", "4c", 0.3516, 0.25, 0.9313], ["Si", "4c", 0.1927, 0.25, 0.6073]], "relaxed_in": "r²SCAN", "starting_structure": "a measured one from the Crystallography Open Database"}, "ground_state": {"method": "r²SCAN", "program": "our DFT code", "energy_above_hull_meV_per_atom": 42, "magnetic_order_without_4f_moments": "antiferromagnetic"}, "notes_on_the_results": {"notes": ["The plasma frequency is 2.26 eV along b, 2.22 along c and 2.06 along a, with a root mean square of 2.18. On their own k-mesh, these sums have 0.68 states per eV and atom at the Fermi level.", "The resistivity times λ is 22.6 × 10⁻¹⁶ Ω m² along c, 22.9 along b and 25.7 along a, with a harmonic mean of 23.7.", "The remaining notes are on the crystal's structure and ground state.", "The crystal lies 42 meV per atom above another structure of this formula, one built by analogy with a form of TbCoSi, in space group P4/nmm."]}, "run_times": {"this_property": ["Our DFT code, r²SCAN single point with band energies, 6 runs (12 atoms, 450 k-points, spin-polarised): from 33 s (bands at 397 k-points) to 47 s (bands at 287 k-points) on 16 vCPUs (AMD EPYC), summing to 3.8 min.", "BoltzTraP2, band interpolation and Boltzmann transport, 3 runs (12 atoms, 10 bands): from 4 s (117 irreducible k-points) to 6 s (793 irreducible k-points) on 4 vCPUs (Intel Xeon), summing to 14 s.", "Together these used 62 vCPU-minutes."]}}